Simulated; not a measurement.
{"series": "Ni on Nb's site in different crystals", "what_changes": "the host, in order of its band gap", "about": "These values are gathered from the members' own records, and the series may have further members that aren't given here. A pair of members is compared in the methods that have both. The methods disagree on it if two put it in opposite orders, each by more than any stated margin, and it's otherwise too close to tell if one is within that margin. Signs are counted likewise. A percentage is null where the mean size is within the margin. Agreement between methods doesn't show that they're right.", "quantities": [{"quantity": "the donor level, at which it stops being positive, in eV below the conduction-band bottom", "methods_and_checks": ["Each member is one guest atom in a supercell at one k-point, corrected for the cell's size, and usually by a larger cell in r²SCAN, which in narrow gaps has four. With VASP its structures were searched for in PBEsol and relaxed in r²SCAN, with rVV10 where that is named. The hybrids HSE06 and DD-RSH-CAM, in our DFT code, start mainly from those and from each other's, and r²SCAN's levels are set against HSE06's band edges, so the three aren't independent. Spin–orbit coupling is left out. Where an element has several sites, members may be on different ones. A value that isn't settled is left out, and the members' own records have further doubts. On 104 measured levels r²SCAN was 14% of the gap off on average, which passed our mark. It missed on 3d metals on a site and in Ge. On 105 measured levels HSE06 was 13% of the gap off on average, which passed our mark. It missed on 3d metals on a site, on interstitials and in Ge. On 98 measured levels DD-RSH-CAM was 16% of the gap off on average, which passed our mark. It missed on 3d metals on a site, on interstitials, in Ge, on single acceptors, on interstitial hydrogen and on 3d metals. The tests of the method as it's run here weren't blind: the calculation, and our rules for which values count, were refined after results on those cases had been seen, though nothing was fitted to them. In earlier blind tests against measurement, all three passed our mark on hydrogen and missed it on single donors, and r²SCAN passed it on 3d metals and missed it on single acceptors. A level in the gap is never negative, so the tally of signs says nothing here."], "members": [{"member": "Nb2O5 (C2/c)", "note": "It is (+1/−2) in HSE06. It isn't settled in DD-RSH-CAM.", "r²SCAN": 2.67, "HSE06": 2.52}, {"member": "LiNbO3 (R3c)", "note": "It is (+1/−1) in r²SCAN. It is (+1/−3) in HSE06. It is (+2/0) in DD-RSH-CAM.", "r²SCAN": 3.45, "HSE06": 3.35, "DD-RSH-CAM": 3.93}], "agreement": {"margin": 0.05, "all methods": {"on_each_member's_sign": {"agree": 2, "disagree": 0}, "on_each_pair's_order": {"agree": 1, "disagree": 0}}, "HSE06 against r²SCAN": {"on_each_member's_sign": {"agree": 2, "disagree": 0}, "on_each_pair's_order": {"agree": 1, "disagree": 0}, "mean_difference": -0.125, "mean_absolute_difference_as_percent_of_the_mean_size": 4.1, "mean_absolute_difference_in_changes_between_members_as_percent_of_their_mean_size": 6.4}}}, {"quantity": "the acceptor level, at which it turns negative, in eV above the valence-band top", "methods_and_checks": ["Each member is one guest atom in a supercell at one k-point, corrected for the cell's size, and usually by a larger cell in r²SCAN, which in narrow gaps has four. With VASP its structures were searched for in PBEsol and relaxed in r²SCAN, with rVV10 where that is named. The hybrids HSE06 and DD-RSH-CAM, in our DFT code, start mainly from those and from each other's, and r²SCAN's levels are set against HSE06's band edges, so the three aren't independent. Spin–orbit coupling is left out. Where an element has several sites, members may be on different ones. A value that isn't settled is left out, and the members' own records have further doubts. On 104 measured levels r²SCAN was 14% of the gap off on average, which passed our mark. It missed on 3d metals on a site and in Ge. On 105 measured levels HSE06 was 13% of the gap off on average, which passed our mark. It missed on 3d metals on a site, on interstitials and in Ge. On 98 measured levels DD-RSH-CAM was 16% of the gap off on average, which passed our mark. It missed on 3d metals on a site, on interstitials, in Ge, on single acceptors, on interstitial hydrogen and on 3d metals. The tests of the method as it's run here weren't blind: the calculation, and our rules for which values count, were refined after results on those cases had been seen, though nothing was fitted to them. In earlier blind tests against measurement, all three passed our mark on hydrogen and missed it on single donors, and r²SCAN passed it on 3d metals and missed it on single acceptors. A level in the gap is never negative, so the tally of signs says nothing here."], "members": [{"member": "Nb2O5 (C2/c)", "note": "It is (+1/−2) in HSE06. It isn't settled in DD-RSH-CAM.", "r²SCAN": 1.4, "HSE06": 1.56}, {"member": "LiNbO3 (R3c)", "note": "It is (+1/−1) in r²SCAN. It is (+1/−3) in HSE06. It is (0/−3) in DD-RSH-CAM.", "r²SCAN": 1.58, "HSE06": 1.78, "DD-RSH-CAM": 2.56}], "agreement": {"margin": 0.05, "all methods": {"on_each_member's_sign": {"agree": 2, "disagree": 0}, "on_each_pair's_order": {"agree": 1, "disagree": 0}}, "HSE06 against r²SCAN": {"on_each_member's_sign": {"agree": 2, "disagree": 0}, "on_each_pair's_order": {"agree": 1, "disagree": 0}, "mean_difference": 0.18, "mean_absolute_difference_as_percent_of_the_mean_size": 12.1, "mean_absolute_difference_in_changes_between_members_as_percent_of_their_mean_size": 22.2}}}, {"quantity": "formation energy from the elements at 0 K, with the Fermi level in mid-gap, in eV", "methods_and_checks": ["The guest comes from its element at 0 K, and any atom that it replaces returns to its own, so no compound limits their chemical potentials. The Fermi level is in the middle of HSE06's gap, and each method has its own lowest charge there. The elements have r²SCAN's structures and magnetic orders in each method, but for weak moments and moves worth under 0.05 eV, and any change that r²SCAN found in a larger supercell is added in each. Unless it's noted otherwise, the r²SCAN and rev-vdW-DF2 values are VASP's, shifted by our DFT code's difference from it on single points in r²SCAN. The HSE06 value comes from the same code and supercells as its levels, with no dispersion forces. The rev-vdW-DF2 value comes from single points in VASP on r²SCAN's structures and spins, at each charge within 0.5 eV of the lowest in r²SCAN. HSE06's and rev-vdW-DF2's formation energies haven't been checked against measurements."], "members": [{"member": "Nb2O5 (C2/c)", "note": "The charge in mid-gap is −3 in r²SCAN, −3 in HSE06, −1 in rev-vdW-DF2. HSE06's value rests on elemental Nb and Ni, and a hybrid is poorly suited to a magnetic metal. The shift of VASP's values is 0.37 eV upwards.", "r²SCAN": 8.8, "HSE06": 8.04, "rev-vdW-DF2": 8.78}, {"member": "LiNbO3 (R3c)", "note": "The charge in mid-gap is −3 in r²SCAN, −3 in HSE06, −2 in rev-vdW-DF2. HSE06's value rests on elemental Nb and Ni, and a hybrid is poorly suited to a magnetic metal. The shift of VASP's values is 0.49 eV upwards.", "r²SCAN": 8.59, "HSE06": 7.83, "rev-vdW-DF2": 8.76}], "agreement": {"margin": 0.1, "all methods": {"on_each_member's_sign": {"agree": 2, "disagree": 0}, "on_each_pair's_order": {"agree": 0, "disagree": 0, "too_close_to_tell": 1}}, "HSE06 against r²SCAN": {"on_each_member's_sign": {"agree": 2, "disagree": 0}, "on_each_pair's_order": {"agree": 1, "disagree": 0}, "mean_difference": -0.76, "mean_absolute_difference_as_percent_of_the_mean_size": 8.7, "mean_absolute_difference_in_changes_between_members_as_percent_of_their_mean_size": 0.0}, "rev-vdW-DF2 against r²SCAN": {"on_each_member's_sign": {"agree": 2, "disagree": 0}, "on_each_pair's_order": {"agree": 0, "disagree": 0, "too_close_to_tell": 1}, "mean_difference": 0.075, "mean_absolute_difference_as_percent_of_the_mean_size": 1.1, "mean_absolute_difference_in_changes_between_members_as_percent_of_their_mean_size": 90.5}}}]}